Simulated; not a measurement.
{"formula": "TiSn7O16", "space_group": "Immm", "property": "point defect", "of": {"defect": "O vacancy", "site": ["O", "8l", 0, 0.1904, 0.1189]}, "method": {"name": "HSE06 supercell at one k-point, with the atoms held where r²SCAN left them after a search in PBEsol, and corrected for its size", "program": "VASP 6.6.1, with our DFT code for the band gap and the permittivities, and pydefect 0.10.1 for the correction", "known_error": "Seven anion vacancies' levels were 0.5 eV from measured ones on average."}, "notes": ["Charges from +2 to 0 were calculated, in a supercell of 96 atoms whose images lie 9.5 Å apart. There, at one mean-value k-point, away from Γ, VASP relaxed eight defect structures with PBEsol, and then, with r²SCAN, the best at each charge that the defect held. A relaxation stops, often at its first step in the second functional, once it is predicted to gain under 4 meV more in the first or 8 meV in the second, and that gain is counted. One that runs out of steps may have up to 50 meV left. The size correction (after Kumagai and Oba) uses a static permittivity of 13.3 to 18.1 by axis. Of three sites it is on the one that is lowest at a charge of +2, by 0.43 and 0.47 eV in PBEsol. Its other charges were started only there, and on another site its levels may differ. Of the five sites that O has, only three were calculated.", "VASP then ran HSE06 on four of the defect's structures and on the perfect cell, with the atoms held. Those are the states that were stable in r²SCAN or might become so, and the hybrid hasn't tested any other charge. The valence-band top is the perfect cell's highest level, moved by r²SCAN's step from its k-point to the true top, and the gap of 3.4 eV is HSE06's by our DFT code. These values leave out spin–orbit coupling, which hardly changes the ground state's gap.", "In such a compound of Ti, HSE06's gap may be too wide as well as too narrow, and the levels' depths err with it.", "The remaining notes are on the crystal's structure and ground state.", "The gap in r²SCAN is typically 20 to 30% too narrow, by our tests."], "caution": "Some of these results are doubtful; see the notes after them.", "structure": {"cell": {"a": 6.7, "b": 6.708, "c": 12.692}, "sites": [["Ti", "2a", 0, 0, 0], ["Sn", "2c", 0.5, 0.5, 0], ["Sn", "4i", 0, 0, 0.2474], ["Sn", "4j", 0.5, 0, 0.1236], ["Sn", "4j", 0.5, 0, 0.3757], ["O", "4e", 0.2988, 0, 0], ["O", "4f", 0.1955, 0.5, 0], ["O", "8l", 0, 0.1904, 0.1189], ["O", "8l", 0, 0.1944, 0.374], ["O", "8m", 0.3058, 0, 0.2499]], "relaxed_in": "r²SCAN", "starting_structure": "an ordered model of a disordered alloy, made by putting other elements into a structure from the Materials Project or the Crystallography Open Database and relaxing it with the learned potential PET-OMat"}, "values": {"host_band_gap_eV": 3.39, "stable_charges": [2, 0], "further_charges_may_be_stable": true, "transition_levels": [{"charges": "+2/0", "above_valence_band_eV": 2.6, "below_conduction_band_eV": 0.79}]}, "ground_state": {"method": "r²SCAN", "program": "our DFT code", "energy_above_hull_meV_per_atom": 15, "magnetic_order": "none"}, "notes_on_the_results": {"notes": ["As the Fermi level rises through the gap, the defect's charge goes from +2 to 0. (+2/0) lies 2.60 eV above the valence-band top and 0.79 eV below the conduction-band bottom. It takes more than one electron at once (negative U), and there the charge +1 lies 0.12 eV higher. No negative state was found to be stable in the gap.", "Counting from the valence-band top, the study from r²SCAN's energies, in the same gap, has (+2/+1) at 2.30 eV; (+1/0) unsettled at 2.71 eV. That study's energy at a charge of +1 isn't plain r²SCAN's, whose self-interaction tends to spread a carrier. The trapped electron's energy is taken from its orbital, as calculated in the same structure without that carrier. Not all of that study's levels are settled.", "At a charge of +2, its nearest Ti (at first 1.98 Å away) moves about 0.3 Å outwards, and its 2 nearest Sn (at first 2.07 Å away) move about 0.2 Å outwards. At a charge of 0, its nearest Ti (at first 1.98 Å away) moves about 0.25 Å outwards, and its 2 nearest Sn (at first 2.07 Å away) move about 0.25 Å inwards.", "With self-interaction taken out, the study in r²SCAN traps an electron 1.09 eV from the conduction-band bottom, at a charge of +1. Methods can differ by half an eV or more on such a carrier, even on one structure.", "No run was made at a negative charge, since the search stops where PBEsol shows no level of the defect's own for more electrons, so such a state isn't ruled out."]}, "run_times": {"this_property": ["Our DFT code, r²SCAN single point (24 atoms, 32 k-points): 19 s on 4 vCPUs (Intel Xeon).", "Our DFT code, HSE06 single point (24 atoms, 32 k-points): 62 s on 16 vCPUs (AMD EPYC).", "Our DFT code, r²SCAN single point with band energies (24 atoms, 75 k-points, bands at 4 k-points): 23 s on 4 vCPUs (Intel Xeon).", "Our DFT code, r²SCAN DFPT Γ-point phonons, permittivity and Born charges with their ground state (24 atoms, 72 k-points, further k-points of its own for the field's response): 95 s on 16 vCPUs (AMD EPYC).", "pydefect, finite-size charge corrections, 16 runs: 2 to 8 s each on 4 vCPUs (AMD EPYC), summing to 54 s.", "Its runs, timed or not, include those on the perfect crystal, and the semilocal search for the defect's structures."]}}